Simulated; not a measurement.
{"material": "amorphous Ge₄₇Sb₂₁Te₃₂", "family": "selector and phase-change alloys", "design": {"base": "Ge", "second": "Te", "second_percent": 32, "third": "Sb", "third_percent": 21, "fourth": null, "fourth_percent": 0}, "nominal_atomic_percent": {"Ge": 47.0, "Sb": 21.0, "Te": 32.0}, "method": "A learned potential (a NEP) cooled 6 melts of about 100 atoms (starting temperature 1200 K) at 0.7 K/ps, under 0.3 GPa, and another, PET-MAD, annealed them. r²SCAN+rVV10 then relaxed each glass's atoms and volume at 0 K. The melts were cooled under a load, which was chosen to bring six trial glasses near their measured densities. So fast a quench leaves more disorder than a real glass has, and the composition may really crystallise or unmix. The cells were relaxed in r²SCAN+rVV10 at one k-point, without spin, first by VASP and then more tightly by our DFT code, which moved a cell's atoms by up to 1.02 Å. The density, the neighbours, the spectrum and HSE06's levels are our DFT code's, of the cells as it left them. The moduli, the formation energy and any dielectric constant are VASP's, of the cells as VASP had left them. A cell counts as relaxed if no force is over 0.15 eV/Å. A learned potential proposes how the ions follow a strain or a field, and directions in which it slides are pinned. That can leave one cell's modulus a fifth too high. The moduli are Voigt's averages, an upper bound. Neighbours are counted within 0.4 Å of the sum of their covalent radii but not across four-membered rings, and their means are over the atoms. The mean bond length averages each kind of bond's median. The formation energy is from the elements' crystals and molecules, whose runs had their own cutoff and k-meshes, with no correction. The electrons' responses are plain r²SCAN's. The spectrum is our DFT code's, of independent electrons on a 2×2×2 mesh, with the empty bands raised by HSE06's shift. Tauc's line is fitted where α is 100,000 to 400,000 per cm. The index is at 1550 nm, from that spectrum alone. The index leaves out the defects' absorption, below the Tauc gap or under 0.25 eV in r²SCAN. A nearly gapless cell's index can be a fifth from the others'. The gap between a cell's HSE06 levels is left out where its gap at Γ in r²SCAN+rVV10 is under 0.25 eV, as such a cell may have a lower state with spin. In plain r²SCAN the mean gap of the cells whose HSE06 gaps are given is 0.35 eV at Γ, but 0.15 eV on the spectrum's mesh, so a gap at Γ can overstate a cell's band gap.", "check_against_measurements": {"summary": "Against measurements on chalcogenide films and glasses, this method's mean error, and its root-mean-square error in a change, were: density 3% low and 4% (32 cases, and 1 with no value); Young's modulus 14% low and 20% (32 cases); index 7% high and 11% (18 cases); dielectric constant κ 4% high and 24% (8 cases, and 2 with no value); Tauc gap 22% low and 29% (27 cases). Over amorphous materials of all sorts, they were 1% high and 2% for 50 bond lengths, and 1% high and 13% for 53 coordination numbers. Between like materials the Tauc gap did no better than predicting no change. There were too few cases to judge dielectric constant κ. No formation energy or thermal conductivity was compared. The check didn't have our DFT code's relaxation, spectra and levels, so the errors with those are untested.", "properties": {"density": {"bar": "met", "least_change_taken_as_resolved": "10%"}, "Young's modulus": {"bar": "missed, with an error in a change of 20%, against a bar of 13% and 44% for predicting no change", "least_change_taken_as_resolved": "22%"}, "refractive index": {"bar": "missed, with an error in a change of 11%, against a bar of 3.5% and 22% for predicting no change", "least_change_taken_as_resolved": "13%"}, "mean bond length": {"bar": "missed, with an error in a change of 2.7% among films, against a bar of 2% and 22% for predicting no change", "least_change_taken_as_resolved": "4%"}, "mean coordination number": {"bar": "missed, with an error in a change of 13% (15% among films), against a bar of 10% and 69% for predicting no change", "least_change_taken_as_resolved": "17%"}}, "failed": {"Tauc gap, between like materials": "an error in a change of 29%, against a bar of 9% and 24% for predicting no change"}}, "density_g_per_cm3": {"mean": 5.63, "standard_error": 0.025, "cells": 6}, "youngs_modulus_gpa": null, "refractive_index": {"mean": 5.056, "standard_error": 0.086, "cells": 6}, "tauc_gap_ev": {"mean": 0.382, "standard_error": 0.029, "cells": 6}, "mean_coordination": {"mean": 3.2, "standard_error": 0.008, "cells": 6}, "mean_bond_length_angstrom": {"mean": 2.663, "standard_error": 0.002, "cells": 6}, "formation_energy_ev_per_atom": {"mean": 0.096, "standard_error": 0.004, "cells": 6}, "reuss_lower_bound_on_youngs_modulus_gpa": null, "neighbours": {"Ge": {"Ge": {"number": 1.816, "median_distance_angstrom": 2.497}, "Sb": {"number": 0.727, "median_distance_angstrom": 2.69}, "Te": {"number": 1.273, "median_distance_angstrom": 2.677}}, "Sb": {"Ge": {"number": 1.627, "median_distance_angstrom": 2.69}, "Sb": {"number": 0.825, "median_distance_angstrom": 2.907}, "Te": {"number": 0.698, "median_distance_angstrom": 2.878}}, "Te": {"Ge": {"number": 1.87, "median_distance_angstrom": 2.677}, "Sb": {"number": 0.458, "median_distance_angstrom": 2.878}}}, "spectrum": {"note": "Near and below the gap it includes the defect states that so fast a quench leaves. There one cell's transition can dominate, and so coarse a mesh can exaggerate it. Points that those lowest transitions dominate are left out.", "photon_energy_ev": [0.9, 1.4, 1.9, 2.4, 2.9, 3.4], "epsilon_2": [11.382, 15.164, 17.909, 19.31, 19.701, 18.384]}, "each_cells_hse06_gap_between_levels_at_gamma_ev": [0.62, 0.646, 0.498, 0.487, 0.383, null], "hse06_shift_of_the_spectrum_ev": 0.23, "each_cells_refractive_index": [5.285, 5.261, 4.728, 4.941, 5.033, 5.081], "notes_on_the_results": {"why_null": "Values of youngs_modulus_gpa and reuss_lower_bound_on_youngs_modulus_gpa that aren't known to be sound are left out.", "remarks": ["Cell 1 gave no response to a field. As VASP had left it, its ε∞ was very uneven or far too large, as a level in the gap can make it, and is left out.", "Cell 2 gave no response to a field. As VASP had left it, its gap in r²SCAN is under 0.25 eV, which is too narrow for a finite field.", "Cell 3 gave no response to a field. The electrons didn't reach self-consistency.", "Cell 4 gave no response to a field. As VASP had left it, its gap in r²SCAN is under 0.25 eV, which is too narrow for a finite field.", "HSE06's highest filled and lowest empty levels at Γ may be a defect's.", "HSE06's shift is how much further apart it puts the six levels on each side of the gap, on average, than r²SCAN does.", "Tauc's line is fitted to the cells' mean r²SCAN spectrum of independent electrons, raised by HSE06's shift, where α is 100,000 to 400,000 cm⁻¹.", "The cells that have a spectrum have a mean density of 5.630 g/cm³.", "These cells' mean spectrum absorbs at the index's wavelength (α is about 90,000 cm⁻¹), so that figure is the real part."]}, "run_times": ["melt and quench on a learned NEP in LAMMPS, and an anneal on PET-MAD-S 1.6, 6 runs (97 to 103 atoms): 1,006 to 2,099 s each on 4 vCPUs (AMD EPYC).", "r²SCAN+rVV10 relaxation in our DFT code, 6 runs (97 to 103 atoms): 60 to 182 s each on 8 vCPUs (AMD EPYC).", "r²SCAN optical spectrum and HSE06 levels in our DFT code, 6 runs (97 to 103 atoms): 114 to 149 s each on 16 vCPUs (AMD EPYC, Intel Xeon)."]}